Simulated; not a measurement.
{"step": "Al(MeCp)(CH3)* → Al(MeCp)* + CH3*", "abbreviations": {"MeCp": "methylcyclopentadienyl, C6H7"}, "face": "D0₂₃-ZrAl₃(110)", "about": "Part of a network of reactions for the thermal atomic layer deposition of ZrAl3 on itself. The slab was cut from the crystal at rev-vdW-DF2's lattice (a = 4.007, c = 17.296 Å), and is 8.6 Å thick, with its lowest 57% of atoms held and Al outermost. In rev-vdW-DF2 it had the lowest surface energy of 26 endings of 5 low-index faces that aren't polar, each in its smallest cell, at chemical potentials midway between those of the film's equilibria with its two neighbouring solids. In rev-vdW-DF2's tests of this slab with Cl, CO and an adatom, a finer k-mesh than the energies' moved an energy of adsorption by up to 0.03 eV (1.9%), a wider cell (where the site was the same) by 0.01 eV (0.7%), and more held layers by 0.05 eV (3.6%), where the percentages are of those energies' mean size. The film is taken to be this form of the crystal, though it may grow in another, or be amorphous.", "method": "Plane-wave PAW DFT in our DFT code. rev-vdW-DF2 made the structures and vibrations, from starts that learned potentials proposed, and r²SCAN+rVV10, optB88-vdW and RPBE are single points on those structures. optB88-vdW is close kin to rev-vdW-DF2, so their agreement shows little, and RPBE has no dispersion, so it binds large fragments too weakly. A star marks what is adsorbed. Each fragment is alone in its cell on a clean face, where a film that grows is crowded and rough. Energies are electronic, with no zero-point energy unless they say so. The slab is Al66Zr18, with its lowest 48 atoms held, in a cell of 1.47 nm² by 25 Å, with a dipole correction. Its k-mesh is 2×2 shifted for structures and 3×3 shifted for energies, which are extrapolated from a Gaussian smearing of 0.2 eV. Each energy had a search for lower electronic states. rev-vdW-DF2's also tested for a magnet, and the other methods have spin only where it found one. Wavenumbers are with the slab held still, so by the reduced mass the stretch of a bond to one of its atoms is too low, by up to about half where that atom is much the lighter. Reactants and products are each at their lowest found, and apart, from runs that aren't among those timed here. Atoms count as bonded within 1.22 times the sum of their covalent radii plus 0.1 Å, and hollows of different stacking aren't told apart.", "search": "The learned potential PET-MAD began 18 scans and 40 guesses with the bonds half made, and refined the lowest, which it also tried at 24 other places. Another learned potential climbed from 32 copies of the lowest tops. DFT tried 4 of the lowest paths, and a lower one may exist. Moves between sites and conformers are taken to be faster than the step. One calculator jumped between all these structures, which is the likely cause of any warning on its trajectory's energy.", "known_errors": ["Against 15 barriers of small molecules on Ru, Rh, Ir and NiAl, derived from measurements (three are those of functionals that match molecular beams, one of them RPBE), the mean absolute error was 0.41 eV (46% of the mean size) in rev-vdW-DF2, 0.50 (55%) in r²SCAN+rVV10, 0.35 (39%) in optB88-vdW and 0.16 (18%) in RPBE. On average rev-vdW-DF2 put the 7 from the gas 0.56 eV (77%) too low, the 5 splittings on the surface 0.29 eV (31%) too low and the 3 recombinations 0.28 eV (22%) too high. In rev-vdW-DF2, 29 differences between them of over 0.2 eV (0.87 on average) were 58% off, and 86% had the right sign. So rev-vdW-DF2 missed our pass mark (0.2 eV and 25%, with differences under 50% off and 85% right in sign). RPBE met it. Trends between faces are barely tested. No measured case had a halogen, a precursor or a large ligand, or was on Mo or a silicide.", "In all 26 whole reactions that were checked against tabulated enthalpies (of metal halides, carbonyls and RuO₄), all four methods put the way from the gaseous precursor to the film too far uphill, by a mean 1.6 to 1.9 eV a molecule (47% to 57% of the mean size). Their spread doesn't show this error, and how it's shared among the steps is unknown.", "A random 162 steps were searched again on PET-MAD alone, about three times as hard and from another seed. In rev-vdW-DF2 its top was over 0.1 eV lower (about 14% of a typical barrier) in 24, and that much higher in 11. Only 10 of the lower ones were converged saddles that lead to the products, and those were at most 0.5 eV lower.", "As a test of the program alone, VASP made r²SCAN+rVV10 single points on the same structures for 1099 steps of smaller fragments without spin. Its barriers differed from our DFT code's by a mean 0.004 eV (0.6% of their mean size), and by at most 0.03."], "outcome": "The top is a saddle that was converged on DFT's forces, with a negative curvature along its mode. DFT relaxations from its two sides gave the structures before and after it. Those could stop at 0.05 eV/Å, so either may be a shelf and no true minimum.", "top_above_the_reactants_eV": {"rev-vdW-DF2": 0.1, "r²SCAN+rVV10": 0.1, "optB88-vdW": 0.12, "RPBE": 0.14, "range": "0.04 eV, 35% of their mean size (0.02 eV without RPBE)"}, "reaction_energy_eV": {"rev-vdW-DF2": -0.08, "r²SCAN+rVV10": -0.1, "optB88-vdW": -0.05, "RPBE": -0.31, "range": "0.26 eV, 193% of their mean size (0.05 eV without RPBE)", "signs": "agree"}, "rates": {"about": "By transition-state theory, at kT/h over the highest in free energy of the top and the two sides, with no tunnelling, diffusion or count of equivalent paths. Where two fragments meet, a constant is per site, and is to be multiplied by both coverages. The adsorbate's atoms vibrate harmonically on a rigid slab, with imaginary modes and those under 50 cm⁻¹ raised to that, which understates the entropy of what is loosely bound.", "°C": [200, 300, 400], "forward": {"rev-vdW-DF2_zero_point_change_to_the_top_eV": -0.01, "rev-vdW-DF2_prefactor_over_the_top_at_300_°C_per_s": "1.8e+12", "log10_rate_constant_per_s": {"rev-vdW-DF2": [11.3, 11.5, 11.6], "r²SCAN+rVV10": [11.2, 11.4, 11.6], "optB88-vdW": [11.1, 11.3, 11.5], "RPBE": [10.9, 11.1, 11.3], "range": [0.4, 0.4, 0.3], "range_without_RPBE": [0.2, 0.2, 0.1]}}, "backward": {"rev-vdW-DF2_zero_point_change_to_the_top_eV": -0.02, "rev-vdW-DF2_prefactor_over_the_top_at_300_°C_per_s": "4.5e+11", "log10_rate_constant_per_s": {"rev-vdW-DF2": [10.1, 10.3, 10.5], "r²SCAN+rVV10": [9.7, 10.1, 10.3], "optB88-vdW": [10.1, 10.3, 10.5], "RPBE": [7.1, 7.9, 8.5], "range": [3.0, 2.4, 2.0], "range_without_RPBE": [0.4, 0.2, 0.2]}}}, "in_rev-vdW-DF2": {"apart": {"Al(MeCp)(CH3)*": "Al to 2 Al and 1 Zr; C to 1 Al", "Al(MeCp)*": "Al to 4 Al and 1 Zr", "CH3*": "C to 1 Al"}, "along_the_path": {"before": {"eV_against_the_top_on_the_structures_mesh": -0.01, "parting_Al1–C2_Å": 2.23, "bonded": "Al to 3 Al and 1 Zr; C to 1 Al"}, "top": {"eV_against_the_top_on_the_structures_mesh": 0.0, "parting_Al1–C2_Å": 2.41, "bonded": "Al to 3 Al and 1 Zr; C to 1 Al"}, "after": {"eV_against_the_top_on_the_structures_mesh": -0.15, "parting_Al1–C2_Å": 3.72, "bonded": "Al to 3 Al and 1 Zr; C to 1 Al"}}, "at_the_top": {"bonds_to_the_slab_Å": {"Al1–Al(s)": [2.63, 2.91, 3.01], "Al1–Zr(s)": [2.68], "C2–Al(s)": [2.13]}, "own_bonds_Å": {"Al1–C2": 2.41, "C6–C10": 1.5, "Al1–C11": 2.07, "C10–C11": 1.47, "C11–C13": 1.46, "C13–C15": 1.39, "C10–C17": 1.39, "C15–C17": 1.44}, "bader_charge_e": -0.78, "bader_charges_e": {"Al1": 0.74, "C2": -0.83, "C6": 0.03, "C10": -0.08, "C11": -0.52, "C13": -0.1, "C15": -0.15, "C17": -0.1}, "work_function_eV": {"clean": 4.21, "with_it": 3.7}, "d_band_centre_of_the_bonded_atoms_when_clean_eV": 1.24, "largest_move_of_a_slab_atom_Å": 0.17, "wavenumbers_cm-1": "46i 43 57 85 88 111 130 150 158 181 212 231 279 337 373 432 506 579 614 631 635 749 768 811 824 873 905 960 994 1015 1023 1075 1174 1176 1218 1300 1363 1368 1385 1392 1411 1429 1436 1495 2895 2918 2945 2967 2997 3017 3059 3099 3110 3120", "structure_Å": "Al1 0.00 0.00 1.19; C2 -2.12 0.41 2.25; H3 -3.18 0.72 2.33; H4 -2.08 -0.57 2.75; H5 -1.58 1.16 2.85; C6 -0.38 -2.81 3.25; H7 -0.72 -2.60 4.27; H8 -1.25 -2.66 2.58; H9 -0.11 -3.87 3.19; C10 0.80 -1.96 2.88; C11 0.88 -0.50 3.00; H12 0.29 0.06 3.74; C13 2.25 -0.14 2.70; H14 2.67 0.87 2.77; C15 2.94 -1.29 2.33; H16 4.00 -1.36 2.09; C17 2.04 -2.40 2.44; H18 2.30 -3.44 2.25; Zr(s) 0.24 0.12 -1.48; Al(s) -0.26 2.65 0.01; Al(s) -2.32 0.64 0.14; Al(s) 0.82 -2.50 -0.27"}}, "run_times": ["a search for a fragment's poses with the learned potential PET-MAD (102 atoms): 1,211 s on 16 vCPUs (AMD EPYC).", "a search for a step's saddles with the learned potential PET-MAD (102 atoms): 876 s on 16 vCPUs (AMD EPYC).", "rev-vdW-DF2 search for a saddle and its ends in our DFT code, with the learned potential PET-MAD choosing the steps, 2 runs (102 atoms): 226 to 1,033 s each on 16 vCPUs (AMD EPYC).", "rev-vdW-DF2 relaxation of a slab in our DFT code (84 atoms): 34 s on 16 vCPUs (Intel Xeon).", "rev-vdW-DF2 single point on a slab in our DFT code, with a search for lower electronic states, 3 runs (84 to 102 atoms): 63 to 272 s each on 16 vCPUs (AMD EPYC, Intel Xeon).", "r²SCAN+rVV10 single point on a slab in our DFT code, with a search for lower electronic states, 2 runs (84 to 102 atoms): 99 to 302 s each on 16 vCPUs (AMD EPYC, Intel Xeon).", "optB88-vdW single point on a slab in our DFT code, with a search for lower electronic states, 2 runs (84 to 102 atoms): 51 to 56 s each on 16 vCPUs (AMD EPYC).", "RPBE single point on a slab in our DFT code, with a search for lower electronic states, 2 runs (84 to 102 atoms): 31 to 68 s each on 16 vCPUs (AMD EPYC, Intel Xeon).", "searches for saddles and their ends with a learned potential, and not DFT (102 atoms): 41 s on one shared H100.", "rev-vdW-DF2 force constants of an adsorbate by finite differences in our DFT code, 3 runs (102 atoms): 857 to 1,436 s each on 16 vCPUs (Intel Xeon)."]}